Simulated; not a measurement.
{"formula": "TaSbO5", "space_group": "C2/c", "property": "phonon spectrum", "method": {"name": "harmonic phonons by finite displacements in r²SCAN", "program": "The DFT code for the forces and phonopy 4.13 for the interpolation, with our own scripts for the force constants and sums", "known_error": "In our tests of r²SCAN on insulators without moments, the highest optical frequency at Γ, without any longitudinal shift, was typically 1.3% from the measured one (91 crystals) and the entropy at 298 K 1.2% (62), with nine in ten within about 6 and 4%, but one soft polar mode was 30% too low."}, "notes": ["The force constants are from frozen waves at 6 distinct wavevectors, on a superlattice that is at least 10 Å across.", "The LO–TO splitting is from Born charges and ε∞ found by perturbation theory with r²SCAN.", "The optical frequencies at Γ are without the shift of the longitudinal modes.", "The sums over the modes are given whether or not the crystal survives to each temperature, and leave out anharmonicity and thermal expansion.", "An instability between the calculated wavevectors could be missed, as could a weak one to a uniform strain.", "The Debye temperature is that of a Debye spectrum with the same mean frequency, and can lie far from the usual one, which rests on the sound waves.", "The dispersion's lines are in the reciprocal axes of the conventional cell, and run from Γ up to the wave that doubles the primitive cell. A point with * is interpolated, which is least sure for the lowest branches, and can make a real mode imaginary. At ζ = 0 the longitudinal modes have their shift for that direction.", "Wavevectors q are in the reciprocal axes of the conventional cell.", "The values leave out spin–orbit coupling.", "The remaining notes are on the crystal's structure and ground state.", "In a wide-gap oxide of Ti, V, Nb, Ta, Mo or W, the gap in r²SCAN is typically 0 to 15% below the measured edge of absorption, by our tests."], "caution": "The crystal's structure or ground state is in some doubt; see the notes after the results.", "structure": {"cell": {"a": 8.423, "b": 6.19, "c": 7.207, "beta": 115}, "sites": [["Ta", "4e", 0, 0.4673, 0.25], ["Sb", "4a", 0, 0, 0], ["O", "4e", 0, 0.1252, 0.25], ["O", "8f", 0.0129, 0.313, 0.9568], ["O", "8f", 0.2483, 0.4683, 0.3666]], "relaxed_in": "r²SCAN", "starting_structure": "a calculated one from the Alexandria database"}, "values": {"has_imaginary_modes": false, "highest_frequency_cm-1": 1001, "optical_frequencies_at_gamma_cm-1": [102, 112, 130, 134, 157, 167, 185, 190, 219, 230, 241, 256, 262, 284, 294, 298, 305, 323, 339, 347, 348, 367, 373, 388, 406, 439, 450, 512, 527, 645, 668, 694, 708, 720, 748, 825, 907, 920, 932], "highest_longitudinal_frequency_at_gamma_cm-1": 985, "frequencies_at_zone_boundary_cm-1": {"q = (1, 0, 1/2)": [53, 53, 131, 131, 152, 152, 179, 179, 194, 194, 219, 219, 246, 246, 273, 273, 295, 295, 310, 310, 332, 332, 345, 345, 373, 373, 416, 416, 424, 424, 516, 516, 675, 675, 715, 715, 759, 759, 875, 875, 952, 952], "q = (1, 0, 0)": [54, 74, 98, 117, 125, 134, 150, 173, 179, 219, 220, 231, 243, 256, 258, 277, 280, 290, 300, 328, 336, 343, 353, 354, 371, 387, 390, 420, 421, 440, 510, 552, 639, 676, 695, 733, 744, 811, 826, 904, 916, 978], "q = (0, 0, 1/2)": [55, 55, 118, 118, 122, 122, 156, 156, 166, 166, 193, 193, 236, 236, 266, 266, 282, 282, 302, 302, 322, 322, 373, 373, 392, 392, 417, 417, 452, 452, 510, 510, 688, 688, 697, 697, 765, 765, 885, 885, 933, 933], "q = (1/2, 1/2, 1/2)": [63, 77, 103, 126, 133, 138, 152, 180, 194, 203, 212, 225, 234, 245, 263, 274, 276, 279, 302, 307, 310, 319, 329, 353, 360, 375, 406, 422, 434, 442, 523, 552, 641, 692, 713, 719, 763, 776, 842, 902, 922, 957], "q = (1/2, 1/2, 0)": [74, 76, 88, 97, 101, 147, 150, 180, 188, 194, 217, 232, 237, 252, 261, 266, 288, 296, 304, 305, 314, 318, 334, 335, 354, 383, 413, 418, 432, 454, 509, 574, 610, 670, 713, 733, 760, 813, 840, 890, 942, 951]}, "dispersion_cm-1": {"(ζ, 0, 0)": {"ζ = 0": [0, 0, 0, 102, 112, 130, 134, 157, 167, 185, 190, 219, 230, 241, 257, 262, 294, 298, 305, 317, 339, 347, 348, 365, 367, 388, 406, 418, 439, 450, 512, 527, 647, 668, 694, 708, 720, 825, 907, 920, 932, 985], "ζ = 1/2*": [43, 54, 102, 119, 127, 132, 143, 156, 169, 173, 207, 230, 241, 248, 274, 283, 289, 290, 302, 316, 319, 338, 341, 350, 384, 408, 411, 416, 425, 438, 511, 538, 644, 690, 704, 718, 735, 827, 833, 863, 951, 1000], "ζ = 1": [54, 74, 98, 117, 125, 134, 150, 173, 179, 219, 220, 231, 243, 256, 258, 277, 280, 290, 300, 328, 336, 343, 353, 354, 371, 387, 390, 420, 421, 440, 510, 552, 639, 676, 695, 733, 744, 811, 826, 904, 916, 978]}, "(0, ζ, 0)": {"ζ = 0": [0, 0, 0, 102, 112, 130, 134, 157, 167, 185, 190, 219, 230, 249, 256, 284, 289, 298, 305, 323, 324, 339, 347, 367, 367, 373, 388, 406, 439, 450, 527, 627, 645, 668, 694, 708, 748, 803, 825, 907, 932, 934], "ζ = 1/2*": [64, 84, 98, 101, 136, 167, 168, 175, 179, 198, 213, 214, 227, 231, 250, 273, 275, 290, 296, 313, 333, 334, 337, 339, 362, 364, 393, 411, 444, 457, 519, 598, 610, 690, 710, 713, 737, 816, 841, 886, 916, 965], "ζ = 1": [54, 74, 98, 117, 125, 134, 150, 173, 179, 219, 220, 231, 243, 256, 258, 277, 280, 290, 300, 328, 336, 343, 353, 354, 371, 387, 390, 420, 421, 440, 510, 552, 639, 676, 695, 733, 744, 811, 826, 904, 916, 978]}, "(0, 0, ζ)": {"ζ = 0": [0, 0, 0, 102, 130, 134, 145, 157, 171, 185, 190, 230, 237, 241, 262, 268, 294, 298, 301, 305, 339, 341, 348, 367, 369, 388, 406, 439, 444, 450, 512, 527, 668, 682, 694, 708, 720, 818, 870, 907, 920, 932], "ζ = 1/4*": [39, 57, 72, 115, 115, 121, 151, 159, 175, 181, 187, 208, 227, 254, 263, 268, 288, 290, 293, 306, 330, 332, 362, 368, 384, 393, 402, 433, 449, 450, 510, 520, 677, 686, 698, 703, 729, 803, 874, 898, 927, 933], "ζ = 1/2": [55, 55, 118, 118, 122, 122, 156, 156, 166, 166, 193, 193, 236, 236, 266, 266, 282, 282, 302, 302, 322, 322, 373, 373, 392, 392, 417, 417, 452, 452, 510, 510, 688, 688, 697, 697, 765, 765, 885, 885, 933, 933]}}, "density_of_states": {"bin_width_cm-1": 100, "percent_of_modes": [6, 18, 20, 19, 9, 5, 5, 8, 5, 5, 0]}, "mean_frequency_cm-1": 399, "mean_frequency_by_element_cm-1": {"Ta": 177, "Sb": 260, "O": 471}, "debye_temperature_of_the_mean_frequency_K": 765, "widest_gap_cm-1": 52, "branch_groups": [{"branches": 30, "range_cm-1": [0, 457], "kinetic_energy_percent": {"O": 61, "Ta": 20, "Sb": 19}}, {"branches": 12, "range_cm-1": [509, 1001], "kinetic_energy_percent": {"O": 97}}], "zero_point_energy_meV_per_atom": 74.1, "vibrational_free_energy_meV_per_atom": {"50 K": 74, "100 K": 73, "200 K": 64, "298 K": 49, "600 K": -33, "1000 K": -195}, "vibrational_entropy_J_per_K_mol_atoms": {"50 K": 1.1, "100 K": 4.3, "200 K": 11.8, "298 K": 18.3, "600 K": 32.7, "1000 K": 44.7}, "isochoric_heat_capacity_J_per_K_mol_atoms": {"50 K": 2.5, "100 K": 7.3, "200 K": 14.3, "298 K": 18.2, "600 K": 22.6, "1000 K": 24.0}, "isochoric_specific_heat_at_298_K_J_per_g_K": 0.332, "mean_on_site_force_constant_N_per_m": {"Ta": 501, "Sb": 622, "O": 268}, "rms_displacement_along_one_axis_at_298_K_Å": {"Ta": 0.062, "Sb": 0.049, "O": 0.083}, "rms_displacement_along_one_axis_at_0_K_Å": {"Ta": 0.028, "Sb": 0.027, "O": 0.056}, "rms_displacement_by_axis_at_298_K_Å": {"Ta": {"a": 0.051, "b": 0.063, "c": 0.075}, "Sb": {"a": 0.045, "b": 0.052, "c": 0.05}, "O": {"a": 0.083, "b": 0.079, "c": 0.093}}}, "ground_state": {"method": "r²SCAN", "program": "dft", "energy_above_hull_meV_per_atom": 13, "magnetic_order": "none"}, "notes_on_the_results": {"notes": ["The zone's boundary is listed only where a wave doubles the cell. The softest mode there has 78% of its kinetic energy on Ta and 13% on O. Ta moves furthest.", "The remaining notes are on the crystal's structure and ground state.", "The crystal lies 13 meV per atom above another structure of this formula, one from our own calculations in space group Cc."]}, "run_times": {"this_property": ["r²SCAN single point, 27 runs (14 atoms, 120 k-points): 15 to 35 s each on 4 vCPUs (AMD EPYC), summing to 12 min.", "r²SCAN single point, 81 runs (28 atoms, 60 k-points): 12 to 27 s each on 16 vCPUs, summing to 26 min.", "r²SCAN DFPT permittivity and Born charges with their ground state (14 atoms, 60 k-points, further k-points of its own for the field's response): 13 s on 16 vCPUs (AMD EPYC).", "phonopy, phonon spectrum and thermal properties from given force constants (14 atoms): 4 s on 4 vCPUs (AMD EPYC).", "phonopy, phonon density of states from given force constants (14 atoms): 3 s on 4 vCPUs (AMD EPYC).", "phonopy, phonon dispersion from given force constants (14 atoms): 1 s on 4 vCPUs (AMD EPYC).", "Together these used 8.0 vCPU-hours."]}}